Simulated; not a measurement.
{"formula": "Mn3Si3O10", "space_group": "C2/c", "property": "refractive index and optical absorption", "method": {"name": "r²SCAN+U by independent particles, moved to HSE06's gap, without excitons, local fields, phonons or spin–orbit coupling", "program": "dft", "known_error": "We have no test on magnets, and in our tests on 54 other crystals with direct gaps over 1.2 eV, it missed the refractive index measured below the gap by 3% on average."}, "notes": ["In a magnet one shift for all transitions is crude, and those within an ion's own shell, which colour many such crystals, are missing. Its magnetic order, with its orbitals, has less symmetry than the given structure, and so adds to any difference between polarisations. Domains, or warmth, would average that part out.", "The onsets share the error of HSE06's gap. In our tests on 44 magnetic insulators of 3d metals, HSE06 missed the measured gap, mostly an edge of absorption, by 0.7 eV on average, and was usually too wide.", "The remaining notes are on the crystal's structure and ground state.", "In our tests on oxides of divalent Mn or Ni, the gap in r²SCAN with a U was mostly too narrow, by up to 1.8 eV.", "r²SCAN+U can choose the wrong magnetic order, or give one to a crystal that really has none."], "caution": "The crystal's structure or ground state is in some doubt; see the notes after the results.", "structure": {"cell": {"a": 15.333, "b": 4.897, "c": 10.041, "beta": 93.13}, "sites": [["Mn", "4c", 0.25, 0.25, 0], ["Mn", "8f", 0.1543, 0.2196, 0.2697], ["Si", "4e", 0, 0.8058, 0.25], ["Si", "8f", 0.1424, 0.3026, 0.585], ["O", "8f", 0.0499, 0.3934, 0.6458], ["O", "8f", 0.0734, 0.0175, 0.8325], ["O", "8f", 0.1572, 0.0236, 0.1038], ["O", "8f", 0.159, 0.4104, 0.4358], ["O", "8f", 0.2161, 0.484, 0.6752]], "relaxed_in": "r²SCAN+U (U = 1.7 eV on Mn)", "starting_structure": "a calculated one from the Materials Project"}, "values": {"refractive_index_at_long_wavelengths": 1.8, "electronic_permittivity": 3.25, "refractive_index_at_589_nm": 1.85, "refractive_index_at_589_nm_by_polarisation": {"at 20° from a": 1.76, "along b": 1.87, "at 17° from c": 1.92}, "birefringence_at_long_wavelengths": 0.132, "birefringence_at_589_nm": 0.154, "abbe_number": 19, "onset_of_direct_absorption_at_1_per_μm_eV": 3.13, "onset_above_band_gap_eV": 0.04, "onset_of_direct_absorption_at_10_per_μm_eV": 3.22, "direct_absorption_at_589_nm_per_μm": 0, "efficiency_of_an_ideal_solar_cell_0.5_μm_thick_by_direct_absorption_percent": 2.6}, "ground_state": {"method": "r²SCAN+U", "program": "dft", "energy_above_hull_meV_per_atom": 71, "magnetic_order": "antiferromagnetic", "kind_of_order_is_decided_in_this_method": false}, "notes_on_the_results": {"notes": ["Every transition is moved up by 1.36 eV, which makes the least direct gap 3.10 eV, as in HSE06. That is also its band gap.", "The transition across r²SCAN+U's least direct gap, at Γ, is weak: its Kane energy 2|p|²/m is 0.01 eV, as a mean over polarisations. No transition at that point up to 3.0 eV higher has a mean Kane energy of 1 eV.", "The polarisations' onsets lie close together: their spread, from where one reaches 1 per μm to where all do, is 0.04 eV.", "Up to 10 eV, the mean ε₂, smoothed by 0.1 eV, has peaks of 0.79 at 3.3 eV, 0.65 at 3.6 eV, 1.2 at 4.9 eV and 2.2 at 7.6 eV.", "Sunlight (AM1.5G) offers 1.4 mA/cm² above the band gap of 3.10 eV, of which a film 500 nm thick on a mirror, with no reflection at its front, absorbs 1.0. With only the radiative loss of a perfect absorber with that gap, a film's efficiency would be 2.6%.", "The remaining notes are on the crystal's structure and ground state.", "The magnetic order is undecided, since the lowest states are too close to rank with confidence.", "The gap depends on the order: in r²SCAN+U and on the same k-points, another state, with a net moment of 5.0 μB per formula unit, has a gap that is 0.06 eV narrower."]}, "run_times": {"this_property": ["HSE06 single point with band energies (32 atoms, 24 k-points, bands at 3 k-points, spin-polarised): 1.8 min on 16 vCPUs (AMD EPYC).", "r²SCAN+U single point with independent-particle optics (32 atoms, 108 k-points, 233 bands, k·p interpolation between the k-points, spin-polarised): 4.1 min on 16 vCPUs (AMD EPYC).", "r²SCAN+U single point with independent-particle optics (32 atoms, 108 k-points, 1 k-point for the optics, 74 empty bands, spin-polarised): 3.1 min on 16 vCPUs (AMD EPYC).", "Together these used 2.4 vCPU-hours."]}}